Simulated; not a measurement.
{"series": "decomposition of an adsorbed fragment, as the crystal changes (reaction: NH₂* → NH* + H*; face: (001)-2×1; cover of the other sites: none; site: the two atoms of one dimer; other atom's group: H)", "what_changes": "the crystal", "about": "These values are gathered from the members' own records, and the series may have further members that aren't given here. A pair of members is compared in the methods that have both. The methods disagree on it if two put it in opposite orders, each by more than any stated margin, and it's otherwise too close to tell if one is within that margin. Signs are counted likewise. A percentage is null where the mean size is within the margin. Agreement between methods doesn't show that they're right.", "quantities": [{"quantity": "the barrier from the lowest earlier minimum on the surface to the saddle, in eV", "methods_and_checks": ["Plane-wave PAW DFT on slabs in the DFT code, with no zero-point terms. A learned potential proposed the structures, r²SCAN+rVV10 converged them, and any other method is a single point on those. This sort of step missed our check against measurements. Against a barrier that we estimated from the measured lifetime of SiH₃ on Si(001) and an assumed prefactor, with zero-point terms added and the lowest of our mechanisms, r²SCAN+rVV10 was 0.34 eV too low (36% of its size). On the same structures the error was 0.34 eV (37%) in HSE06-D3(BJ), 0.53 eV (56%) in rev-vdW-DF2, 0.40 eV (43%) in RPBE. RPBE has no dispersion term, so can put a state that dispersion binds, as it does a large adsorbed molecule, far too high. The methods' agreement is therefore also counted without it."], "members": [{"member": "Ge, at the two atoms of one dimer (Ge–NH₂ and Ge–H)", "r²SCAN+rVV10": 1.96, "HSE06-D3(BJ)": 2.15, "rev-vdW-DF2": 1.73, "RPBE": 1.97}, {"member": "Si, at the two atoms of one dimer (Si–NH₂ and Si–H)", "note": "Its own record lists a doubt.", "r²SCAN+rVV10": 2.12, "HSE06-D3(BJ)": 2.37, "rev-vdW-DF2": 1.98, "RPBE": 2.04}], "agreement": {"margin": 0.03, "all methods but RPBE": {"on_each_member's_sign": {"agree": 2, "disagree": 0}, "on_each_pair's_order": {"agree": 1, "disagree": 0}}, "all methods": {"on_each_member's_sign": {"agree": 2, "disagree": 0}, "on_each_pair's_order": {"agree": 1, "disagree": 0}}, "HSE06-D3(BJ) against r²SCAN+rVV10": {"on_each_member's_sign": {"agree": 2, "disagree": 0}, "on_each_pair's_order": {"agree": 1, "disagree": 0}, "mean_difference": 0.22, "mean_absolute_difference_as_percent_of_the_mean_size": 10.8, "mean_absolute_difference_in_changes_between_members_as_percent_of_their_mean_size": 37.5}, "rev-vdW-DF2 against r²SCAN+rVV10": {"on_each_member's_sign": {"agree": 2, "disagree": 0}, "on_each_pair's_order": {"agree": 1, "disagree": 0}, "mean_difference": -0.185, "mean_absolute_difference_as_percent_of_the_mean_size": 9.1, "mean_absolute_difference_in_changes_between_members_as_percent_of_their_mean_size": 56.2}, "RPBE against r²SCAN+rVV10": {"on_each_member's_sign": {"agree": 2, "disagree": 0}, "on_each_pair's_order": {"agree": 1, "disagree": 0}, "mean_difference": -0.035, "mean_absolute_difference_as_percent_of_the_mean_size": 2.2, "mean_absolute_difference_in_changes_between_members_as_percent_of_their_mean_size": 56.2}}}, {"quantity": "the largest rise on the whole way from the reactants to the products, any desorption included, in eV", "methods_and_checks": ["Plane-wave PAW DFT on slabs in the DFT code, with no zero-point terms. A learned potential proposed the structures, r²SCAN+rVV10 converged them, and any other method is a single point on those. This sort of step missed our check against measurements. Against a barrier that we estimated from the measured lifetime of SiH₃ on Si(001) and an assumed prefactor, with zero-point terms added and the lowest of our mechanisms, r²SCAN+rVV10 was 0.34 eV too low (36% of its size). On the same structures the error was 0.34 eV (37%) in HSE06-D3(BJ), 0.53 eV (56%) in rev-vdW-DF2, 0.40 eV (43%) in RPBE. RPBE has no dispersion term, so can put a state that dispersion binds, as it does a large adsorbed molecule, far too high. The methods' agreement is therefore also counted without it."], "members": [{"member": "Ge, at the two atoms of one dimer (Ge–NH₂ and Ge–H)", "r²SCAN+rVV10": 1.96, "HSE06-D3(BJ)": 2.15, "rev-vdW-DF2": 1.73, "RPBE": 1.97}, {"member": "Si, at the two atoms of one dimer (Si–NH₂ and Si–H)", "note": "Its own record lists a doubt.", "r²SCAN+rVV10": 2.12, "HSE06-D3(BJ)": 2.37, "rev-vdW-DF2": 1.98, "RPBE": 2.04}], "agreement": {"margin": 0.03, "all methods but RPBE": {"on_each_member's_sign": {"agree": 2, "disagree": 0}, "on_each_pair's_order": {"agree": 1, "disagree": 0}}, "all methods": {"on_each_member's_sign": {"agree": 2, "disagree": 0}, "on_each_pair's_order": {"agree": 1, "disagree": 0}}, "HSE06-D3(BJ) against r²SCAN+rVV10": {"on_each_member's_sign": {"agree": 2, "disagree": 0}, "on_each_pair's_order": {"agree": 1, "disagree": 0}, "mean_difference": 0.22, "mean_absolute_difference_as_percent_of_the_mean_size": 10.8, "mean_absolute_difference_in_changes_between_members_as_percent_of_their_mean_size": 37.5}, "rev-vdW-DF2 against r²SCAN+rVV10": {"on_each_member's_sign": {"agree": 2, "disagree": 0}, "on_each_pair's_order": {"agree": 1, "disagree": 0}, "mean_difference": -0.185, "mean_absolute_difference_as_percent_of_the_mean_size": 9.1, "mean_absolute_difference_in_changes_between_members_as_percent_of_their_mean_size": 56.2}, "RPBE against r²SCAN+rVV10": {"on_each_member's_sign": {"agree": 2, "disagree": 0}, "on_each_pair's_order": {"agree": 1, "disagree": 0}, "mean_difference": -0.035, "mean_absolute_difference_as_percent_of_the_mean_size": 2.2, "mean_absolute_difference_in_changes_between_members_as_percent_of_their_mean_size": 56.2}}}, {"quantity": "the reaction energy, in eV", "methods_and_checks": ["Plane-wave PAW DFT on slabs in the DFT code, with no zero-point terms. A learned potential proposed the structures, r²SCAN+rVV10 converged them, and any other method is a single point on those. This sort of step missed our check against measurements. Against a barrier that we estimated from the measured lifetime of SiH₃ on Si(001) and an assumed prefactor, with zero-point terms added and the lowest of our mechanisms, r²SCAN+rVV10 was 0.34 eV too low (36% of its size). On the same structures the error was 0.34 eV (37%) in HSE06-D3(BJ), 0.53 eV (56%) in rev-vdW-DF2, 0.40 eV (43%) in RPBE. RPBE has no dispersion term, so can put a state that dispersion binds, as it does a large adsorbed molecule, far too high. The methods' agreement is therefore also counted without it."], "members": [{"member": "Ge, at the two atoms of one dimer (Ge–NH₂ and Ge–H)", "r²SCAN+rVV10": 0.51, "HSE06-D3(BJ)": 0.63, "rev-vdW-DF2": 0.53, "RPBE": 0.72}, {"member": "Si, at the two atoms of one dimer (Si–NH₂ and Si–H)", "note": "Its own record lists a doubt.", "r²SCAN+rVV10": -0.11, "HSE06-D3(BJ)": 0.0, "rev-vdW-DF2": -0.1, "RPBE": 0.1}], "agreement": {"margin": 0.03, "all methods but RPBE": {"on_each_member's_sign": {"agree": 1, "disagree": 0, "too_close_to_tell": 1}, "on_each_pair's_order": {"agree": 1, "disagree": 0}}, "all methods": {"on_each_member's_sign": {"agree": 1, "disagree": 1}, "on_each_pair's_order": {"agree": 1, "disagree": 0}}, "HSE06-D3(BJ) against r²SCAN+rVV10": {"on_each_member's_sign": {"agree": 1, "disagree": 0, "too_close_to_tell": 1}, "on_each_pair's_order": {"agree": 1, "disagree": 0}, "mean_difference": 0.115, "mean_absolute_difference_as_percent_of_the_mean_size": 37.1, "mean_absolute_difference_in_changes_between_members_as_percent_of_their_mean_size": 1.6}, "rev-vdW-DF2 against r²SCAN+rVV10": {"on_each_member's_sign": {"agree": 2, "disagree": 0}, "on_each_pair's_order": {"agree": 1, "disagree": 0}, "mean_difference": 0.015, "mean_absolute_difference_as_percent_of_the_mean_size": 4.8, "mean_absolute_difference_in_changes_between_members_as_percent_of_their_mean_size": 1.6}, "RPBE against r²SCAN+rVV10": {"on_each_member's_sign": {"agree": 1, "disagree": 1}, "on_each_pair's_order": {"agree": 1, "disagree": 0}, "mean_difference": 0.21, "mean_absolute_difference_as_percent_of_the_mean_size": 67.7, "mean_absolute_difference_in_changes_between_members_as_percent_of_their_mean_size": 0.0}}}]}